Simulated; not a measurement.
{"subject": "Segregation of Al in place of W to the coincidence interface of tetragonal WSi2(110) with Ti-terminated TiN(111)", "series": ["Guests in place of W at the coincidence interface of tetragonal WSi2(110) with Ti-terminated TiN(111), in which the guest changes", "Al in place of W at the interfaces of WSi2 (C11b), in which the other material or the faces that meet changes"], "method": "Plane-wave PAW r²SCAN, at a cutoff of 510 eV, with no spin–orbit coupling, zero-point energy or entropy. The periodic cell has 135 sites and one guest for every 0.71 nm² of the interface, 9.0 Å from its images. Its size is fixed, and its second interface, whose atoms are held, is 13.6 Å away across the WSi2. The learned potential PET-MAD proposed forms at the interface from 38 starts. r²SCAN relaxed 5 of those forms, mostly the likeliest to be lowest. The perfect crystal, in a cell of 81 sites, was searched likewise. Throughout, the perfect crystal included, the guest replaces one W atom. It may prefer another sort of site, which isn't compared here. A guest beside a vacancy wasn't tried, and a large one may lie lower there. Nor was it tried on the sites of the TiN or inside that, where it may lie lower. Relaxations ran to 0.015 eV/Å, looser than the program's default, on 6 k-points with a Gaussian smearing of 0.25 eV. Each energy is a single point on 35 k-points, at a smearing of 0.15 eV, with a search for lower electronic states, extrapolated to no smearing. In those the program solves a few k-points and interpolates to the rest, which isn't its default, and the search's trials take a coarser mesh. The other cells' meshes are about as dense. The other methods are such single points on r²SCAN's lowest structures, scaled to their own volume of WSi2: PBEsol (480 eV, lengths × 0.9988) and RPBE (480 eV, lengths × 1.011). Neighbours are an element's atoms up to 1.25 times as far as its nearest. A segregation energy is a form's energy less that of the guest's lowest form in the perfect crystal, so a negative one means that the interface binds it. The perfect crystal's lowest form was also relaxed in r²SCAN in a cell of 432 sites. That changes its lowest energy by -0.24 eV in r²SCAN, -0.17 eV in PBEsol and -0.18 eV in RPBE, and the segregation energies count from there. Whether the guest would dissolve or precipitate isn't tested.", "known_errors": "In our tests on 6 cases at interfaces, twice the area moved the lowest segregation energy by 0.04 eV on average (8% of the mean size, and at most 0.11 eV), and the change in the work of separation by 0.07 eV on average (8% of the mean size, and at most 0.18 eV). Harder searches on other potentials found a form over 0.05 eV lower, in the bulk or at the interface, in none of 20 random cases, and on the faces in 4 of 20. None of those tests had a compound wire or SiO2. In MoSi2 and WSi2 a defect's energy can converge slowly with the cell's size. So a weak binding's sign may differ at a lower coverage. ", "lab_check": "Too few measurements could be compared to pass or fail our segregation energies at interfaces. Against the only one, a loosely measured enthalpy at Al's interface with Al₂O₃, r²SCAN bound the guest too weakly, by 57% of the measured size.", "clean_interface": {"method": "r²SCAN", "surface_cells_of_wire_and_partner": [4, 9], "angle_between_their_shortest_lattice_vectors_deg": 0.2, "wire_strain_percent": 0, "partner_principal_strains_percent": [1.2, 0.4], "wire_thickness_A": 13.6, "partner_thickness_A": 9.6, "wire_atoms_in_a_full_layer": 12, "wire_atoms_added_at_the_interface": 0, "wires_outer_layers": [{"atoms": 12, "spacing_from_the_partners_first_layer_A": 2.34}], "pairs_across_the_interface": {"Si-N": {"shortest_A": 3.49}, "Si-Ti": {"shortest_A": 2.46, "within_3.25_A": {"pairs_per_nm2": 19.7, "mean_A": 2.66}}, "W-N": {"shortest_A": 3.62}, "W-Ti": {"shortest_A": 2.55, "within_3.86_A": {"pairs_per_nm2": 26.8, "mean_A": 3.32}}}, "work_of_separation_J_m2": 4.49, "work_of_parting_one_layer_within_the_wire_J_m2": 4.3, "found_by": "learned potentials' searches over translations and the number of the wire's formula units, with the lowest forms relaxed in r²SCAN. The orientation and termination were chosen, and the interface was kept sharp."}, "in_the_perfect_crystal": [{"form": "in place of W", "r²SCAN": {"site_without_the_guest": {"neighbours": "10 Si at a mean 2.61 Å and 4 W at a mean 3.21 Å", "Voronoi_volume_A3": 13.4}, "guest_to_neighbours_A": {"Si": [2.61, 2.61, 2.66, 2.66, 2.66, 2.66, 2.66, 2.66, 2.66, 2.66], "W": [3.21, 3.21, 3.22, 3.22]}, "guest_Voronoi_volume_A3": 13.9, "largest_move_of_the_host_A": 0.06, "guest_Bader_charge_e": 2.17, "guest_Hirshfeld_moment_muB": 0.0}, "PBEsol": {"guest_Hirshfeld_moment_muB": 0.0}, "RPBE": {"guest_Hirshfeld_moment_muB": 0.0}}], "at_the_interface": [{"form": "in place of W, 1.2 Å from the plane (the roomiest site)", "such_places_per_nm2": 1.41, "r²SCAN": {"site_without_the_guest": {"neighbours": "1 Ti at a mean 2.55 Å, 8 Si at a mean 2.64 Å and 2 W at a mean 3.21 Å", "Voronoi_volume_A3": 14.5}, "guest_off_that_site_A": 0.34, "guest_to_neighbours_A": {"Si": [2.43, 2.45, 2.68, 2.74, 2.74, 2.79, 2.79, 2.82], "Ti": [2.63], "W": [2.95, 2.95]}, "guest_Voronoi_volume_A3": 14.4, "largest_move_of_the_host_A": 0.27, "guest_Bader_charge_e": 1.33, "guest_Hirshfeld_moment_muB": 0.0, "segregation_energy_eV": -2.24}, "PBEsol": {"guest_Hirshfeld_moment_muB": 0.0}, "RPBE": {"guest_Hirshfeld_moment_muB": 0.0}}, {"form": "in place of W, 1.2 Å from the plane", "such_places_per_nm2": 2.82, "r²SCAN": {"site_without_the_guest": {"neighbours": "8 Si at a mean 2.60 Å, 4 Ti at a mean 3.14 Å and 2 W at a mean 3.20 Å", "Voronoi_volume_A3": 14.1}, "guest_to_neighbours_A": {"Si": [2.61, 2.64, 2.65, 2.65, 2.66, 2.66, 2.69, 2.77], "Ti": [2.75, 2.76, 3.42], "W": [3.15, 3.25], "N": [3.56, 4.14, 4.15]}, "guest_Voronoi_volume_A3": 14.7, "largest_move_of_the_host_A": 0.11, "guest_Bader_charge_e": 1.44, "guest_Hirshfeld_moment_muB": 0.0, "segregation_energy_eV": -1.23}}, {"form": "in place of W, 1.2 Å from the plane", "such_places_per_nm2": 1.41, "r²SCAN": {"site_without_the_guest": {"neighbours": "8 Si at a mean 2.58 Å, 4 Ti at a mean 3.19 Å and 2 W at a mean 3.16 Å", "Voronoi_volume_A3": 14.0}, "guest_to_neighbours_A": {"Si": [2.6, 2.62, 2.62, 2.62, 2.62, 2.63, 2.67, 2.67], "Ti": [2.77, 2.77, 3.44], "W": [3.22, 3.22], "N": [3.53, 4.14, 4.14]}, "guest_Voronoi_volume_A3": 14.4, "largest_move_of_the_host_A": 0.08, "guest_Bader_charge_e": 1.6, "guest_Hirshfeld_moment_muB": 0.0, "segregation_energy_eV": -0.82}}, {"form": "in place of W, 3.4 Å from the plane", "such_places_per_nm2": 2.82, "r²SCAN": {"site_without_the_guest": {"neighbours": "10 Si at a mean 2.62 Å and 4 W at a mean 3.20 Å", "Voronoi_volume_A3": 13.6}, "guest_to_neighbours_A": {"Si": [2.63, 2.63, 2.64, 2.64, 2.68, 2.68, 2.69, 2.71, 2.8, 2.8], "W": [2.99, 3.01, 3.3, 3.4]}, "guest_Voronoi_volume_A3": 14.3, "largest_move_of_the_host_A": 0.17, "guest_Bader_charge_e": 2.08, "guest_Hirshfeld_moment_muB": 0.0, "segregation_energy_eV": -0.58}}, {"form": "in place of W, 3.5 Å from the plane (the tightest site)", "such_places_per_nm2": 1.41, "r²SCAN": {"site_without_the_guest": {"neighbours": "10 Si at a mean 2.60 Å and 4 W at a mean 3.20 Å", "Voronoi_volume_A3": 13.3}, "guest_to_neighbours_A": {"Si": [2.51, 2.57, 2.6, 2.63, 2.63, 2.64, 2.68, 2.69, 2.69, 2.79], "W": [3.15, 3.15, 3.18, 3.18]}, "guest_Voronoi_volume_A3": 13.7, "largest_move_of_the_host_A": 0.11, "guest_Bader_charge_e": 2.17, "guest_Hirshfeld_moment_muB": 0.0, "segregation_energy_eV": -0.29}}], "lowest_form": {"segregation_energy_eV": {"r²SCAN": -2.24, "PBEsol": -2.15, "RPBE": -2.04}, "agreement": "The methods agree on the sign. In r²SCAN, PBEsol and RPBE the interface binds the guest. They span 0.20 eV, or 9% of the largest."}, "cohesion": {"method": "The cell is parted between its two materials by 13 Å of vacuum, with a dipole correction, and relaxed. The change in the work of separation is the guest's energy on the faces less that in its lowest form at the interface (Rice and Wang's measure), so a positive one strengthens it and a negative one embrittles it. This is ideal brittle parting, with no plasticity, and it matters only as far as the guest gathers there. r²SCAN relaxed 2 of the potential's forms on the faces. The two materials stay joined at the cell's second interface.", "lab_check": "This sort missed its lab check, of the sign of a guest's effect on adhesion. With the guest in the lowest form that counted on either face, r²SCAN (in some cases r²SCAN+rVV10) had the right sign in 12 of 13 cases where it lowers a measured adhesion, and in 6 of 11 where it raises one (3 of 11 before we found values on oxides' faces unsound, and stopped counting them). With the guest kept on the wire's face those were 9 of 13 and 9 of 11. Most of the measurements are loose, and a bare face can be far more reactive than a real one.", "doubts": ["Some of these results are doubtful; see the notes after them."], "with_the_guest_on_the_face_of_the_wire": {"form": "in place of W, in the outermost plane of the face of WSi2", "r²SCAN": {"site_without_the_guest": {"neighbours": "8 Si at a mean 2.58 Å and 2 W at a mean 3.15 Å"}, "guest_to_neighbours_A": {"Si": [2.59, 2.59, 2.69, 2.69, 2.73, 2.73, 2.73, 2.73], "W": [3.12, 3.13]}, "largest_move_of_the_host_A": 0.13, "guest_Bader_charge_e": 1.53, "guest_Hirshfeld_moment_muB": 0.01, "change_in_work_function_eV": 0.12, "segregation_energy_eV": -3.37}, "PBEsol": {"guest_Hirshfeld_moment_muB": 0.0}, "RPBE": {"guest_Hirshfeld_moment_muB": 0.0}, "change_in_work_of_separation_eV_per_guest": {"r²SCAN": -1.14, "PBEsol": -1.14, "RPBE": -1.05}, "at_this_coverage": {"r²SCAN": {"J_m2": -0.26, "percent_of_the_clean_work": -5.7}}, "agreement": "The methods agree on the sign. In r²SCAN, PBEsol and RPBE it lowers the work of separation of the interface. They span 0.09 eV, or 8% of the largest."}, "with_the_guest_on_the_face_of_the_other_material": {"form": "2.1 Å beyond the outermost plane of the face of TiN, with one W site left empty on the other face", "r²SCAN": {"site_without_the_guest": {"neighbours": "8 Si at a mean 2.58 Å and 2 W at a mean 3.15 Å"}, "guest_to_neighbours_A": {"Ti": [2.68, 2.69, 2.7], "N": [3.61, 3.64, 3.64]}, "largest_move_of_the_host_A": 0.09, "guest_Bader_charge_e": -0.63, "guest_Hirshfeld_moment_muB": 0.14, "change_in_work_function_eV": -0.09, "segregation_energy_eV": -2.28}, "PBEsol": {"guest_Hirshfeld_moment_muB": 0.0}, "RPBE": {"guest_Hirshfeld_moment_muB": 0.04}, "change_in_work_of_separation_eV_per_guest": {"r²SCAN": -0.05, "PBEsol": 0.03, "RPBE": 0.01}, "at_this_coverage": {"r²SCAN": {"J_m2": -0.01, "percent_of_the_clean_work": -0.3}}, "agreement": "In r²SCAN, PBEsol and RPBE the value is within 0.05 eV of zero."}, "notes_on_the_results": {"doubts": ["In r²SCAN, PBEsol and RPBE, on the faces, the cell without the guest is magnetic, and the guest can change its moments.", "The clean WSi2 parts more easily within itself, so this isn't where the joint would break, and its own atoms may also gain by staying on the other face."]}}, "structure": {"about": "The lowest form at the interface, relaxed in r²SCAN, in Å, from the guest outwards. The interface is normal to z.", "cell": [[9.029, 0.0, 0.0], [4.46, 7.851, 0.0], [1.113, 0.648, 23.214]], "atoms": "Al 0.00 0.00 0.00; Si 1.16 0.67 -2.03; Si -1.16 -0.67 -2.05; Ti -0.01 0.00 2.63; Si 2.28 1.33 0.50; Si 0.06 -2.70 0.50; Si -2.32 1.38 0.50; Si -0.07 2.74 0.52; Si 2.35 -1.41 0.52; Si -2.39 -1.39 0.56; W 1.12 -1.94 -1.92; W -1.13 1.93 -1.92; Si 3.38 -0.65 -1.92; Si 1.10 3.26 -1.92; Si -1.11 -3.27 -1.92; Si -3.40 0.65 -1.92; Ti 2.99 -0.01 2.69; Ti 1.47 2.61 2.69; Ti -1.49 -2.62 2.70; Ti -3.01 -0.01 2.70; Ti 1.52 -2.60 2.71; Ti -1.51 2.61 2.71; N 1.48 -0.86 3.83; N -0.02 1.72 3.83; N -1.49 -0.87 3.83; W 0.00 0.00 -4.23; W -3.35 -1.95 -1.96; W 3.35 1.95 -1.97; W 4.50 0.01 0.29; W 2.23 3.91 0.29; Si 2.25 -1.31 -4.22; Si -0.03 2.61 -4.22; Si 0.02 -2.62 -4.22; Si -2.26 1.31 -4.22; Si -2.26 -1.32 -4.25; Si 2.26 1.32 -4.26; N 2.98 1.74 3.82; N 0.02 -3.49 3.81; N -3.03 1.74 3.81; Si 4.50 2.62 0.12; Si -4.53 -2.64 0.09; Ti 1.48 0.86 5.02; Ti 0.00 -1.74 5.03; Ti -1.52 0.86 5.03; Ti 4.46 2.60 2.60; Ti -4.49 -2.61 2.57; N -3.00 -3.49 3.82; N -4.52 -0.88 3.82; Ti -3.01 -1.75 5.01; Ti 3.02 -1.75 5.02; Ti -0.03 3.49 5.02; W -2.24 -3.93 -4.22; W -4.52 -0.01 -4.22; N -0.01 0.00 6.28; Si -1.11 -0.65 -6.50; Si 1.12 0.65 -6.50; Si 4.48 2.61 -4.22; Si -4.49 -2.61 -4.22; Ti 4.50 0.88 4.99; Ti 2.99 3.48 4.99; Si 5.63 3.28 -1.98; Si -5.65 -3.29 -1.99; W 1.14 -1.97 -6.48; W -1.15 1.96 -6.48; N 3.00 -0.02 6.25; N 1.47 2.62 6.25; N -1.51 -2.61 6.25; N -3.02 -0.02 6.25; N 1.53 -2.61 6.25; N -1.52 2.62 6.25; Si 3.39 -0.65 -6.50; Si 1.12 3.27 -6.50; Si -1.12 -3.29 -6.50; Si -3.41 0.65 -6.50; W -3.38 -1.97 -6.48; W 3.37 1.96 -6.50; Ti -1.50 -0.87 7.53; Ti 1.49 -0.88 7.54; Ti -0.02 1.73 7.54; W 6.73 3.92 0.25; N -5.99 -3.49 3.82; N 4.48 2.61 6.23; N -4.51 -2.62 6.26; Ti 2.97 1.73 7.46; Ti 0.02 -3.47 7.46; Ti -3.01 1.73 7.46; Ti 5.97 3.48 4.99; W 0.01 0.01 -8.74; Ti -4.52 -0.87 7.50; Ti -2.99 -3.49 7.50; W -6.75 -3.93 -4.21; N 1.50 0.87 8.71; N 0.00 -1.75 8.71; N -1.52 0.87 8.71; Si -2.27 -1.32 -8.72; Si 2.26 -1.31 -8.78; Si -0.02 2.61 -8.78; Si 0.02 -2.62 -8.78; Si -2.27 1.31 -8.78; Si 5.61 3.27 -6.49; Si -5.64 -3.28 -6.49; Si 2.25 1.31 -8.82; N -3.01 -1.75 8.71; N 3.01 -1.75 8.72; N -0.03 3.48 8.72; N 4.50 0.85 8.65; N 2.96 3.49 8.65; W -2.23 -3.93 -8.77; W -4.52 0.00 -8.77; Ti 0.01 0.01 9.92; Si -4.48 -2.61 -8.72; Ti -6.01 -3.50 7.51; Si 4.49 2.61 -8.83; Ti -1.49 -2.64 9.82; Ti -3.03 0.01 9.82; Ti 3.01 0.02 9.87; Ti 1.50 2.61 9.87; Ti 1.50 -2.65 9.86; Ti -1.56 2.61 9.86; Si -1.15 -0.67 -10.83; Ti 4.48 2.61 9.61; N 6.00 3.49 8.64; Si 1.09 0.64 -11.11; W 1.13 -1.96 -10.99; W -1.15 1.95 -10.99; Ti -4.52 -2.63 9.94; Si -1.14 -3.25 -11.11; Si -3.39 0.62 -11.11; W -3.37 -1.96 -10.97; Si 3.42 -0.72 -11.14; Si 1.06 3.33 -11.14; W 3.37 1.96 -11.05; W -6.76 -3.94 -8.74; Si -5.60 -3.26 -10.81; Si 5.68 3.30 -11.13"}, "run_times": ["relaxations with the learned potential PET-MAD, which propose the guest's sites, 3 runs (81 to 135 atoms): 50 to 120 s each on 16 vCPUs (AMD EPYC, Intel Xeon).", "r²SCAN relaxation, 10 runs (81 to 135 atoms): 34 to 612 s each on 8 vCPUs (AMD EPYC, Intel Xeon).", "r²SCAN single point, with a search for lower electronic states, in the DFT code, 4 runs (81 atoms): 164 to 579 s each on 8 vCPUs (AMD EPYC, Intel Xeon).", "PBEsol stresses of the perfect crystal, for its lattice, in the DFT code (3 atoms): 22 s on 16 vCPUs (AMD EPYC).", "PBEsol single point, with a search for lower electronic states, in the DFT code, 4 runs (81 atoms): 87 to 263 s each on 8 vCPUs (AMD EPYC, Intel Xeon).", "RPBE stresses of the perfect crystal, for its lattice, in the DFT code (3 atoms): 25 s on 16 vCPUs (AMD EPYC).", "RPBE single point, with a search for lower electronic states, in the DFT code, 4 runs (81 atoms): 98 to 252 s each on 8 vCPUs (AMD EPYC).", "r²SCAN single point, with a search for lower electronic states, in the DFT code, 6 runs (135 atoms): 445 to 1,715 s each on 16 vCPUs (AMD EPYC, Intel Xeon).", "PBEsol single point, with a search for lower electronic states, in the DFT code, 2 runs (135 atoms): 303 to 356 s each on 16 vCPUs (AMD EPYC).", "RPBE single point, with a search for lower electronic states, in the DFT code, 2 runs (135 atoms): 308 to 429 s each on 16 vCPUs (AMD EPYC).", "r²SCAN relaxation, 3 runs (135 atoms): 815 to 2,493 s each on 16 vCPUs (AMD EPYC, Intel Xeon).", "r²SCAN relaxation, 2 runs (135 to 432 atoms): 15 to 71 s each on one H100.", "r²SCAN single point, with a search for lower electronic states, in the DFT code (135 atoms): 134 s on one H200.", "r²SCAN single point, with a search for lower electronic states, in the DFT code, 4 runs (135 to 432 atoms): 51 to 147 s each on one H100.", "PBEsol single point, with a search for lower electronic states, in the DFT code, 4 runs (135 to 432 atoms): 29 to 56 s each on one H100.", "PBEsol single point, with a search for lower electronic states, in the DFT code (135 atoms): 50 s on one H200.", "RPBE single point, with a search for lower electronic states, in the DFT code, 4 runs (135 to 432 atoms): 29 to 62 s each on one H100.", "RPBE single point, with a search for lower electronic states, in the DFT code (135 atoms): 58 s on one H200."]}